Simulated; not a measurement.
{"formula": "IrZn8", "space_group": "I4/mmm", "property": "plasma frequency and Fermi velocity", "method": {"name": "r²SCAN", "program": "The DFT code and BoltzTraP2 26.3.1", "known_error": "In our tests on 28 metals, its plasma frequencies missed the measured ones by 13% in the median and were mostly too high, most of all in the magnets Fe and FeSn, at 1.7 and 2.6 times the measured."}, "notes": ["BoltzTraP2 interpolated the bands from 159 irreducible k-points. The sums over the Fermi surface are at 300 K, without spin–orbit coupling. The plasma frequency is Drude's, unscreened. All electrons are taken to have one mean free path λ, which isn't calculated. Correlations that make electrons heavier are left out."], "structure": {"cell": {"a": 8.157, "c": 3.741}, "sites": [["Ir", "2a", 0, 0, 0], ["Zn", "8h", 0.3351, 0.3351, 0], ["Zn", "8i", 0.3322, 0, 0]], "relaxed_in": "r²SCAN", "starting_structure": "a calculated one from the Alexandria database"}, "values": {"plasma_frequency_eV": 6.92, "rms_fermi_velocity_1e5_m_per_s": 9.98, "resistivity_times_mean_free_path_1e-16_ohm_m2": 10.7, "lowest_plasma_frequency_eV": 6.81, "highest_plasma_frequency_eV": 7.12, "resistivity_times_mean_free_path_along_best_axis_1e-16_ohm_m2": 9.95, "resistivity_times_mean_free_path_along_worst_axis_1e-16_ohm_m2": 11.1}, "ground_state": {"method": "r²SCAN", "program": "dft", "energy_above_hull_meV_per_atom": 82, "magnetic_order": "none"}, "notes_on_the_results": {"notes": ["The plasma frequency is 6.81 eV in the ab plane and 7.12 along c, with a root mean square of 6.92. On their own k-mesh, these sums have 0.25 states per eV and atom at the Fermi level.", "The resistivity times λ is 11.1 × 10⁻¹⁶ Ω m² in the ab plane and 9.95 along c, with a harmonic mean of 10.7."]}, "run_times": {"this_property": ["r²SCAN single point with band energies, 2 runs (9 atoms, 375 k-points): 14 s (bands at 78 k-points) and 29 s (bands at 159 k-points) on 4 vCPUs (Intel Xeon).", "r²SCAN single point with band energies (9 atoms, 375 k-points, bands at 320 k-points): 12 s on 16 vCPUs (AMD EPYC).", "BoltzTraP2, band interpolation and Boltzmann transport, 2 runs (9 atoms): 11 s (4 bands, 78 irreducible k-points) and 11 s (5 bands, 159 irreducible k-points) on 4 vCPUs (AMD EPYC).", "Together these used 7.5 vCPU-minutes."]}}